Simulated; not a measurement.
{"formula": "MgV2O5", "space_group": "Cmcm", "property": "band gap and magnetic moments under pressure", "method": {"name": "r²SCAN+U (U = 1 eV on V), from cells of slightly less and more volume with the shape and atoms relaxed, at 0 K", "program": "dft", "known_error": "In our tests of r²SCAN on nine mostly stiff crystals without moments, the gap's dE/d ln V was on average 1.0 eV from the measured one and its dE/dP 7 meV per GPa, though a soft crystal's error per GPa can be many times that, and those tests say nothing of a magnet's slopes."}, "notes": ["The remaining notes are on the crystal's structure and ground state.", "r²SCAN+U can choose the wrong magnetic order, or give one to a crystal that really has none.", "A U can give moments to a compound with one d electron that really has none, as it does the metal SrVO₃, and VO₂, whose ions really pair."], "caution": "Some of these results are doubtful; see the notes after them.", "values": {"gap_slope_with_pressure_meV_per_GPa": -4.8, "gap_slope_with_log_volume_eV": 0.52, "least_direct_gap_slope_with_log_volume_eV": 0.45, "log_moment_slope_with_log_volume": 0.28, "hydrostatic_bulk_modulus_GPa": 108}, "structure": {"cell": {"a": 3.672, "b": 9.989, "c": 11.024}, "sites": [["Mg", "4c", 0, 0.1111, 0.25], ["V", "8f", 0, 0.1999, 0.5972], ["O", "4c", 0, 0.6981, 0.25], ["O", "8f", 0, 0.041, 0.6274], ["O", "8f", 0, 0.2361, 0.0779]], "relaxed_in": "r²SCAN+U (U = 1 eV on V)", "starting_structure": "a calculated one from the Materials Project"}, "ground_state": {"method": "r²SCAN+U", "program": "dft", "energy_above_hull_meV_per_atom": 20, "band_gap_eV": 2.25, "magnetic_order": "antiferromagnetic"}, "notes_on_the_results": {"notes": ["With 2% less and more volume (steps of 0.02 in ln V), and the shape and atoms relaxed, in the same magnetic order, the pressure changes by +2.27 and −2.07 GPa, which is a bulk modulus of 108 GPa. Each 1% of volume changes a by 0.15%, b by 0.47% and c by 0.38%.", "The r²SCAN+U gap changes by −11 meV when squeezed and by +10 meV when stretched, so dE/d ln V is 0.52 eV and dE/dP is −4.8 meV per GPa.", "The least direct gap changes by −9 meV when squeezed and by +9 meV when stretched, so its dE/d ln V is 0.45 eV and its dE/dP is −4.2 meV per GPa.", "The integral of the spin density's size, which is 0.30 μB per atom, changes by −0.57% when squeezed and by +0.54% when stretched, so d ln m/d ln V is 0.28.", "A slope of under 1 eV in the volume is within the method's error, so even its sign is unsure."]}, "run_times": {"this_property": ["r²SCAN+U relaxation in a fixed cell, 7 runs (32 atoms, 96 k-points, spin-polarised): from 55 s (2 steps) to 2.8 min (6 steps) on 16 vCPUs (AMD EPYC), summing to 13 min.", "r²SCAN+U single point with band energies, 3 runs (32 atoms, 96 k-points, spin-polarised): from 60 s (bands at 40 k-points) to 76 s (bands at 41 k-points) on 16 vCPUs, summing to 3.5 min.", "Together these used 4.4 vCPU-hours."]}}